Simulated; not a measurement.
{"material": "amorphous SiO₂/largely crystalline HfO₂ with an oxide layer of 50% Sc and 50% V", "family": "dipole layers between amorphous silica and largely crystalline hafnia", "design": {"dopant": "Sc", "codopant": "V", "share": 50}, "added_cations_1e14_per_cm2": {"Sc": 3.63, "V": 3.63}, "method": "Learned potentials made this structure. NEP89 quenched the two films, and PET-MAD relaxed them, and then, with every mass set to 25 u, melted the middle of the stack at 5000 K, held it at 3200 K for 4.5 ps, cooled it to 1400 K in 9 ps and then to 100 K, and relaxed it. r²SCAN at 500 eV (PAW, Γ point, dipole correction) then relaxed it for up to 12 steps, towards 0.12 eV/Å. Atoms tagged 0 stayed where the potentials put them, and those tagged 2 moved as one body. The undoped stacks' and crystalline oxides' values were calculated beforehand in the DFT code, with the same PAW files. A threshold shift is the vacuum step of a blank, which is the same stack with a layer of HfO₂, less this stack's.", "check_against_measurements": "This method missed its check: for six elements, differences between mean shifts were 0.32 V off, where 0.25 was allowed and predicting no change gives 0.44. That supports a large change's direction, and not its size. The other quantities are unchecked. Measured with Sc alone, in other stacks: −0.05 V for a whole film of its oxide, with fixed charge taken out (Adachi et al., ECS Transactions 11(4), 157, 2007). No measured shift was compared for V.", "limits": "There is no silicon channel, gate metal or fixed charge, and the layer was put at the interface by hand. The potentials have no explicit long-range electrostatics. PET-MAD's energies favour large dipoles more than r²SCAN's do, so it probably exaggerates differences between layers. The slab's free faces can set its gap. The melt's height is fixed by an assumed volume for each oxide, which the added thickness mostly repeats.", "note": "This is one small glass. Its step scatters from glass to glass by 0.6 to 1.2 V, depending on the layer, so only the mean of many is a prediction. A state's shares are as the DFT code divides it among the atoms, and another division would give other shares.", "zero_of_the_shifts": "The blank only adds HfO₂ to HfO₂, which should shift nothing, yet its vacuum step lies 0.26 ± 0.05 V from that of the stack with no layer, for an unknown cause. So the zero of these shifts is unsure by about that much, and those from the blank were mostly more negative than the measured ones. This layer's mean shift is negative from the blank and positive from the stack with no layer, so the calculation doesn't show which way it moves a threshold.", "threshold_shift_of_all_cells_V": {"mean": -0.174, "standard_error": 0.071, "cells": 126, "mean_from_the_stack_with_no_layer": 0.092}, "r2SCAN": {"vacuum_step_hafnia_less_silica_eV": -0.776, "slab_gap_eV": 2.449, "highest_filled_state_shares": {"O": 0.95, "Si": 0.0, "Hf": 0.04, "V": 0.0, "Sc": 0.0}, "lowest_empty_state_shares": {"O": 0.26, "Si": 0.01, "Hf": 0.01, "V": 0.71, "Sc": 0.02}, "threshold_shift_V": -0.02, "largest_force_left_eV_per_angstrom": 0.051, "dopants": {"Sc": {"effective_coordination_number": 4.81, "oxygen_bond_angstrom": 2.073, "share_of_its_oxygens_on_Si": 0.06, "share_of_its_oxygens_on_Hf": 0.67}, "V": {"effective_coordination_number": 3.91, "oxygen_bond_angstrom": 1.717, "share_of_its_oxygens_on_Si": 0.12, "share_of_its_oxygens_on_Hf": 0.5}}, "Si_O_Si_bridges": 46, "oxygens_on_one_Si": 4, "O_O_bonds": 0}, "structure_from_the_learned_potentials": {"cell_angstrom": [10.5, 10.5, 29.0], "elements": "O Si O O Si O O O Si O O O Si Si O O Si O O Si Si Si O O O O O O O Si Si O O Si O Si Si O Si O O O O O O O Si O O Si O Si O Si O Si O O O Si O O O Si O O Si Si O O O O O O Hf O O Hf O Hf O Hf O O Hf O O O O O O Hf O O Hf Hf O O Hf O Hf O O O O O O Hf Hf Hf O Hf O Hf Hf O Hf O O O O Hf O O O Hf Hf O O Hf O O O Hf O O Hf O O O Hf O O O V O O O O V O O O Sc O V Sc O O O Sc Sc O V O O O O", "tags": "111010011110011110000000011011011100110100001000111110100110100100001011222122221211212122112121111122112111112221121122112212211222121112221221111111111111111111111111", "positions_angstrom": [[0.568, 8.758, 12.263], [10.072, 9.709, 13.154], [5.969, 6.172, 8.988], [5.727, 4.44, 7.183], [3.443, 8.669, 10.902], [9.86, 3.636, 5.783], [4.069, 10.345, 7.522], [7.736, 8.068, 10.467], [0.725, 1.655, 11.763], [6.823, 3.836, 9.517], [4.456, 7.568, 14.747], [3.89, 1.062, 5.179], [5.192, 7.603, 5.967], [6.205, 1.128, 10.83], [0.946, 4.667, 9.958], [3.124, 5.924, 9.137], [1.485, 5.995, 9.188], [2.062, 2.992, 5.532], [9.553, 6.292, 5.941], [6.739, 4.906, 8.34], [4.602, 10.347, 5.976], [10.162, 10.208, 6.409], [0.714, 2.523, 7.719], [4.682, 3.587, 5.095], [3.867, 2.398, 7.438], [6.44, 7.758, 12.719], [2.271, 1.337, 12.125], [0.279, 1.008, 5.612], [8.917, 2.335, 8.93], [8.58, 8.698, 9.233], [3.622, 2.554, 5.818], [0.78, 7.096, 10.146], [4.934, 1.774, 11.666], [7.346, 8.821, 11.864], [6.201, 0.14, 6.144], [4.479, 6.776, 8.811], [0.641, 8.607, 10.656], [0.505, 1.43, 10.176], [4.22, 1.172, 8.464], [3.179, 1.25, 9.689], [7.399, 4.626, 5.207], [4.439, 8.884, 5.269], [8.222, 4.952, 7.654], [5.248, 6.187, 5.172], [5.676, 1.122, 9.258], [1.017, 6.368, 7.648], [5.783, 4.693, 5.59], [9.318, 7.638, 8.277], [0.138, 5.641, 12.492], [0.049, 4.529, 11.351], [2.08, 9.196, 10.183], [3.55, 1.017, 11.25], [10.223, 0.73, 12.598], [8.778, 4.847, 6.107], [6.6, 10.169, 11.392], [7.301, 9.563, 6.647], [8.658, 9.953, 5.868], [0.531, 3.192, 12.138], [4.028, 9.998, 11.57], [10.303, 7.266, 7.032], [7.524, 2.009, 11.109], [10.142, 0.188, 7.963], [4.367, 7.405, 7.338], [8.135, 3.12, 10.111], [7.586, 9.566, 8.249], [0.325, 8.695, 6.379], [10.347, 1.604, 8.73], [0.586, 2.57, 6.104], [9.028, 4.228, 10.849], [6.732, 8.081, 6.244], [9.835, 9.359, 10.063], [4.468, 8.005, 9.878], [8.667, 9.508, 21.891], [5.168, 6.785, 22.09], [1.668, 8.259, 23.476], [6.973, 0.157, 20.292], [3.41, 1.863, 23.899], [10.414, 0.422, 22.369], [5.161, 4.255, 21.893], [10.414, 5.671, 22.376], [6.926, 8.121, 20.037], [5.17, 8.258, 23.48], [3.443, 5.48, 20.226], [7.122, 7.597, 15.551], [6.916, 0.421, 22.377], [3.335, 0.241, 20.24], [6.914, 1.86, 23.905], [6.584, 2.359, 17.319], [10.418, 9.554, 23.843], [1.666, 6.784, 22.088], [10.405, 5.079, 20.332], [10.327, 1.35, 18.511], [1.664, 1.535, 22.084], [10.164, 0.215, 20.209], [8.662, 3.007, 23.48], [1.802, 9.175, 19.808], [3.862, 3.066, 19.412], [5.692, 5.178, 17.87], [3.152, 1.443, 18.504], [5.861, 8.631, 17.842], [1.662, 3.006, 23.477], [6.921, 9.554, 23.853], [9.312, 3.119, 18.367], [0.039, 1.063, 16.606], [3.417, 7.115, 23.899], [3.394, 0.357, 16.737], [3.502, 8.269, 19.574], [5.142, 4.476, 19.704], [1.366, 10.223, 16.045], [1.75, 4.445, 19.621], [10.414, 1.86, 23.901], [3.416, 5.671, 22.374], [8.667, 6.785, 22.089], [4.344, 0.793, 15.076], [9.424, 4.354, 16.641], [8.664, 1.538, 22.087], [10.424, 7.15, 17.706], [1.097, 5.529, 18.106], [3.42, 9.557, 23.851], [10.419, 7.112, 23.904], [6.903, 2.924, 19.792], [8.588, 9.32, 19.749], [5.173, 9.505, 21.894], [5.166, 1.534, 22.091], [1.144, 8.479, 17.008], [8.669, 8.258, 23.477], [6.915, 5.67, 22.378], [6.938, 5.52, 20.222], [2.213, 1.601, 14.8], [3.415, 0.421, 22.374], [6.905, 4.303, 23.854], [1.672, 9.506, 21.89], [1.332, 2.508, 19.239], [5.162, 3.009, 23.479], [0.023, 8.142, 19.607], [8.559, 8.273, 17.887], [5.212, 9.345, 19.701], [8.656, 4.257, 21.896], [6.919, 7.111, 23.905], [1.662, 4.256, 21.894], [8.588, 4.369, 19.801], [10.407, 4.303, 23.85], [3.411, 4.306, 23.851], [8.68, 5.651, 18.191], [6.796, 1.52, 18.71], [6.037, 10.371, 15.306], [10.047, 6.144, 15.893], [5.22, 0.705, 18.628], [8.558, 9.199, 12.863], [6.1, 7.077, 14.328], [1.545, 0.085, 18.374], [10.494, 9.62, 14.68], [3.176, 7.66, 12.16], [7.145, 9.404, 16.579], [7.86, 4.004, 15.691], [2.111, 3.169, 15.473], [5.952, 4.016, 16.054], [1.792, 7.269, 14.525], [2.658, 3.051, 17.07], [0.39, 3.67, 15.424], [0.778, 5.506, 14.334], [6.952, 6.897, 18.404], [2.9, 9.706, 14.358], [3.041, 8.07, 13.879], [4.78, 2.653, 15.25], [5.994, 5.446, 14.427], [2.602, 4.529, 14.591], [8.231, 0.414, 18.208]]}, "structure_after_r2SCAN": {"cell_angstrom": [10.5, 10.5, 29.0], "elements": "O Si O O Si O O O Si O O O Si Si O O Si O O Si Si Si O O O O O O O Si Si O O Si O Si Si O Si O O O O O O O Si O O Si O Si O Si O Si O O O Si O O O Si O O Si Si O O O O O O Hf O O Hf O Hf O Hf O O Hf O O O O O O Hf O O Hf Hf O O Hf O Hf O O O O O O Hf Hf Hf O Hf O Hf Hf O Hf O O O O Hf O O O Hf Hf O O Hf O O O Hf O O Hf O O O Hf O O O V O O O O V O O O Sc O V Sc O O O Sc Sc O V O O O O", "tags": "111010011110011110000000011011011100110100001000111110100110100100001011222122221211212122112121111122112111112221121122112212211222121112221221111111111111111111111111", "positions_angstrom": [[0.496, 8.754, 12.271], [9.944, 9.715, 13.101], [5.97, 6.175, 8.988], [5.727, 4.44, 7.183], [3.382, 8.674, 10.906], [9.86, 3.636, 5.783], [4.069, 10.345, 7.522], [7.686, 8.012, 10.426], [0.706, 1.682, 11.768], [6.796, 3.81, 9.492], [4.194, 7.808, 14.671], [3.89, 1.062, 5.179], [5.192, 7.603, 5.967], [6.186, 1.128, 10.789], [0.929, 4.683, 9.959], [3.128, 5.908, 9.122], [1.49, 5.998, 9.186], [2.062, 2.992, 5.532], [9.553, 6.292, 5.941], [6.739, 4.906, 8.34], [4.602, 10.347, 5.976], [10.162, 10.208, 6.409], [0.714, 2.523, 7.719], [4.682, 3.587, 5.095], [3.867, 2.398, 7.438], [6.271, 7.809, 12.66], [2.271, 1.406, 12.12], [0.279, 1.008, 5.612], [8.9, 2.309, 8.9], [8.555, 8.678, 9.23], [3.622, 2.554, 5.818], [0.801, 7.118, 10.132], [4.921, 1.769, 11.628], [7.235, 8.791, 11.788], [6.201, 0.14, 6.144], [4.479, 6.776, 8.811], [0.608, 8.616, 10.657], [0.502, 1.447, 10.177], [4.22, 1.172, 8.464], [3.172, 1.222, 9.679], [7.399, 4.626, 5.207], [4.439, 8.884, 5.269], [8.222, 4.952, 7.654], [5.248, 6.187, 5.172], [5.681, 1.16, 9.216], [1.017, 6.368, 7.648], [5.783, 4.693, 5.59], [9.318, 7.638, 8.277], [-0.033, 5.694, 12.419], [-0.01, 4.543, 11.321], [2.03, 9.247, 10.192], [3.534, 1.016, 11.242], [10.202, 0.727, 12.566], [8.778, 4.847, 6.107], [6.524, 10.136, 11.266], [7.301, 9.563, 6.647], [8.658, 9.953, 5.868], [0.466, 3.216, 12.129], [3.96, 9.993, 11.614], [10.303, 7.266, 7.032], [7.516, 1.982, 11.083], [10.142, 0.188, 7.963], [4.367, 7.405, 7.338], [8.11, 3.092, 10.076], [7.586, 9.566, 8.249], [0.325, 8.695, 6.379], [10.347, 1.604, 8.73], [0.586, 2.57, 6.104], [8.993, 4.219, 10.781], [6.732, 8.081, 6.244], [9.789, 9.351, 10.074], [4.413, 8.007, 9.884], [8.154, 9.631, 21.78], [4.654, 6.908, 21.979], [1.155, 8.382, 23.365], [6.483, 0.295, 20.178], [2.896, 1.986, 23.789], [9.901, 0.546, 22.259], [4.647, 4.378, 21.782], [9.901, 5.794, 22.266], [6.421, 8.246, 19.924], [4.656, 8.381, 23.37], [2.936, 5.627, 20.115], [6.745, 7.663, 15.552], [6.402, 0.544, 22.266], [2.809, 0.37, 20.138], [6.4, 1.984, 23.794], [6.088, 2.458, 17.212], [9.904, 9.677, 23.732], [1.152, 6.907, 21.977], [9.887, 5.203, 20.221], [9.809, 1.472, 18.385], [1.151, 1.658, 21.973], [9.673, 0.336, 20.086], [8.148, 3.13, 23.37], [1.289, 9.3, 19.685], [3.315, 3.231, 19.321], [5.202, 5.293, 17.76], [2.654, 1.581, 18.435], [5.379, 8.783, 17.738], [1.149, 3.13, 23.366], [6.407, 9.677, 23.742], [8.786, 3.238, 18.252], [-0.432, 1.142, 16.493], [2.904, 7.238, 23.789], [2.966, 0.472, 16.679], [3.002, 8.414, 19.47], [4.628, 4.62, 19.602], [0.968, 10.318, 16.044], [1.25, 4.56, 19.542], [9.901, 1.983, 23.79], [2.902, 5.794, 22.264], [8.153, 6.908, 21.978], [3.901, 0.887, 14.996], [8.936, 4.499, 16.548], [8.151, 1.661, 21.977], [9.946, 7.265, 17.639], [0.587, 5.616, 18.012], [2.906, 9.68, 23.74], [9.905, 7.235, 23.793], [6.376, 3.06, 19.687], [8.098, 9.426, 19.658], [4.659, 9.628, 21.784], [4.652, 1.657, 21.98], [0.748, 8.574, 17.058], [8.155, 8.381, 23.367], [6.401, 5.793, 22.267], [6.429, 5.653, 20.107], [1.733, 1.651, 14.725], [2.901, 0.544, 22.263], [6.392, 4.426, 23.744], [1.158, 9.629, 21.779], [0.807, 2.642, 19.11], [4.648, 3.132, 23.368], [-0.489, 8.248, 19.548], [8.09, 8.397, 17.795], [4.711, 9.473, 19.593], [8.143, 4.38, 21.786], [6.406, 7.234, 23.794], [1.149, 4.379, 21.783], [8.076, 4.499, 19.688], [9.894, 4.426, 23.74], [2.897, 4.429, 23.74], [8.183, 5.783, 18.085], [6.3, 1.647, 18.624], [5.601, 10.484, 15.217], [9.595, 6.285, 15.807], [4.714, 0.866, 18.578], [8.45, 9.21, 12.753], [5.791, 7.182, 14.263], [1.054, 0.236, 18.266], [10.209, 9.598, 14.654], [3.027, 7.667, 12.14], [6.702, 9.554, 16.516], [7.381, 4.134, 15.6], [1.617, 3.229, 15.376], [5.468, 4.115, 15.955], [1.561, 7.3, 14.552], [2.186, 3.131, 16.956], [-0.079, 3.796, 15.347], [0.409, 5.638, 14.321], [6.45, 7.021, 18.268], [2.51, 9.79, 14.298], [2.728, 8.166, 13.825], [4.322, 2.749, 15.118], [5.561, 5.568, 14.34], [2.166, 4.572, 14.507], [7.731, 0.516, 18.097]]}, "run_times": ["melt and quench of 2 cells with the learned potential PET-MAD, 64 runs (168 atoms): 1,994 to 5,073 s each on 4 vCPUs (AMD EPYC, Intel Xeon).", "r²SCAN relaxation, 128 runs (168 atoms): 128 to 999 s each on 16 vCPUs (AMD EPYC, Intel Xeon).", "HSE06 single point, 4 runs (168 atoms): 721 to 1,553 s each on 16 vCPUs (AMD EPYC, Intel Xeon)."]}